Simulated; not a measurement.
{"formula": "Pd12Cu6Se", "space_group": "R-3", "property": "Bader charges", "method": {"name": "r²SCAN, with Bader's analysis of the density", "program": "our DFT code", "known_error": "In our tests on over 100 crystals, our DFT code's and VASP's mean charges of an element differed by 0.01 e in the median, and by about 0.3 e at most, in perchlorates, where our DFT code's match a calculation with all the electrons."}, "notes": ["A Bader charge is not an oxidation state: in a salt it's usually smaller, and in an alloy it also counts how the atoms share the space.", "Our own script averages the atoms' charges, and gives any maximum of the density on a bond between two like atoms of a non-metal or metalloid to those atoms.", "Electrons between the atoms, as in an electride, count as an atom's unless the density has a maximum there."], "values": {"mean_charges_e": {"Pd": -0.12, "Cu": 0.26, "Se": -0.09}, "mean_basin_volumes_Å3": {"Pd": 15.2, "Cu": 11.4, "Se": 16.0}}, "structure": {"cell": {"a": 11.797, "c": 6.654}, "sites": [["Pd", "18f", 0.0137, 0.143, 0.6624], ["Pd", "18f", 0.066, 0.5603, 0.6716], ["Cu", "18f", 0.0337, 0.2803, 0.3315], ["Se", "3a", 0, 0, 0]], "relaxed_in": "r²SCAN", "starting_structure": "a calculated one from the Alexandria database"}, "ground_state": {"method": "r²SCAN", "program": "our DFT code", "energy_above_hull_meV_per_atom": 60, "magnetic_order": "none"}, "run_times": {"this_property": ["Our DFT code, r²SCAN single point with Bader charges (19 atoms, 392 k-points): 56 s on 16 vCPUs (Intel Xeon)."]}}